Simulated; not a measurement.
{"material": "ZrNi₂Si₂ on H-terminated diamond(001)", "family": "contacts to diamond", "design": {"semiconductor": "diamond", "face": "(001)", "contact": "ZrNi2Si2", "termination": "H"}, "name": "ZrNi₂Si₂ on H-terminated diamond(001)", "semiconductor": "diamond", "semiconductor_face": "(001)", "contact": "ZrNi2Si2", "contact_structure": "relaxed from COD 1530965", "contact_space_group": "I4/mmm", "spin": "none, so any magnetic order is left out", "terminating_element": "H", "segregated_element": null, "method": "Periodic cells of alternating semiconductor and contact, each with two interfaces and its own orientation of the contact, which takes the strain. The learned potential PET-MAD chose each cell's endings and arrangement. Our DFT code then relaxed all but the semiconductor's middle in r²SCAN (PAW, 480 eV). A barrier joins r²SCAN's Fermi level to the bulk's HSE06 band edges through the electrostatic potential in that middle, with spin–orbit coupling in the valence edge. It and the interface energy are means of the cell's two interfaces. The interface energy is against the bulk semiconductor and the strained contact, whose strain energy is the learned potential's, at the chemical potentials given, which are in the middle of any range that is left free, and against the pure element for any added atoms. That with no reservoir has each cell at the potentials that favour it least, of those that the two crystals allow. A relaxation has settled once its forces are under 0.12 eV/Å and the next step promises under 0.03 eV, or once they are under 0.35 eV/Å and two steps have gained under 0.03 eV.", "check_against_measurements": {"summary": "This method failed its comparison with measurements on such contacts. Against published hole barriers of 38 contacts on bare or terminated diamond, it was 0.62 eV off (root mean square), and 0.31 eV too high on average. The difference between two contacts or terminations was 0.66 eV off, which ties with the 0.67 eV of predicting none. Compounds and interface energies are unchecked. That comparison came before terminated faces were made to keep their order, and a rerun of most of those cases was no better. The calculated gap is 5.30 eV, against a measured 5.47 (as quoted by Baumann and Nemanich, Journal of Applied Physics 83, 2072, 1998). So these values are this method's, and aren't known to be a real contact's.", "properties": {}}, "notes": ["every interface is clean and at 0 K; the search lets the outer 3 to 4 Å of each crystal mix, which for a reactive metal can take up most or all of the contact, as that may be only 11 Å thick", "the search is short and can miss the lowest arrangement, and the barriers have no image lowering or band bending", "the k-mesh is shifted to leave out the zone's centre, so states at a band's very edge aren't sampled; a negative barrier means that the Fermi level lies in the band, and its size is rough", "VASP supplied the band edges' small steps from the k-mesh to the true extrema, and the spin–orbit shift", "each face has one terminating atom for each of its outer atoms, and the search favoured arrangements that keep that layer on it under the contact"], "caution": "Some of these results are doubtful; see the notes after them.", "electron_barrier_eV": 4.92, "hole_barrier_eV": 0.38, "hse06_band_gap_eV": 5.3, "interface_energy_J_per_m2": 2.14, "interface_energy_with_no_reservoir_J_per_m2": 2.73, "values_are": "means over the cells", "cells_without_a_result": 0, "barrier_standard_error_eV": 0.08, "barrier_standard_error_is": "from the 0.14 eV by which such a contact's cells usually scatter", "chemical_potentials_against_the_elements_eV": {"C": 0.0, "Zr": -1.41, "Ni": -0.71, "Si": -0.71}, "cells": [{"contact_face": "(110)", "contact_strains_percent": [4.5, -5.1], "area_angstrom2": 25.4, "formula": "C88H8Ni10Si12Zr6", "electron_barrier_eV": 4.88, "hole_barrier_eV": 0.42, "interface_energy_J_per_m2": 2.06, "k_mesh": [6, 6, 1], "largest_force_eV_per_angstrom": 0.206, "relaxation_settled": true, "thickest_mixed_layer_angstrom": 0.0, "contact_atoms": 28, "contact_atoms_over_3.6_angstrom_from_the_semiconductors": 28, "structure_from_the_learned_potential": {"lattice_angstrom": [[-5.035, 0.0, 0.0], [-2.518, -5.035, 0.0], [1.287, -2.481, 39.891]], "species": ["Zr", "Si", "Si", "Ni", "Ni", "Zr", "Si", "Si", "H", "H", "H", "H", "C", "C", "C", "C", "C", "C", "C", "C", "C", "C", "C", "C", "C", "C", "C", "C", "C", "C", "C", "C", "C", "C", "C", "C", "C", "C", "C", "C", "C", "C", "C", "C", "C", "C", "C", "C", "C", "C", "C", "C", "C", "C", "C", "C", "C", "C", "C", "C", "C", "C", "C", "C", "C", "C", "C", "C", "C", "C", "C", "C", "C", "C", "C", "C", "C", "C", "C", "C", "C", "C", "C", "C", "C", "C", "C", "C", "C", "C", "C", "C", "C", "C", "C", "C", "C", "C", "C", "C", "H", "H", "H", "H", "Si", "Si", "Zr", "Ni", "Ni", "Si", "Si", "Zr", "Ni", "Ni", "Zr", "Si", "Si", "Ni", "Ni", "Zr", "Si", "Si", "Ni", "Ni"], "cartesian_positions_angstrom": [[-3.803, -3.762, -16.469], [-6.32, -4.966, -16.392], [-6.319, -2.556, -16.392], [-2.54, -1.244, -14.981], [-5.057, -1.246, -14.98], [-6.315, -3.763, -13.934], [-3.797, -4.914, -13.712], [-3.797, -2.608, -13.707], [-5.021, -1.234, -10.72], [-2.512, -1.232, -10.719], [-5.026, -3.798, -10.713], [-2.518, -3.794, -10.715], [-5.032, -0.807, -9.714], [-2.517, -0.806, -9.713], [-5.036, -4.229, -9.708], [-2.513, -4.229, -9.712], [-1.257, -1.16, -8.905], [-3.775, -1.163, -8.903], [-3.774, -3.877, -8.903], [-6.294, -3.874, -8.9], [-1.26, -2.517, -8.095], [-3.774, -2.52, -8.097], [-3.772, -5.039, -7.909], [-3.777, -0.001, -7.91], [-5.034, -2.519, -7.171], [-2.519, -2.52, -7.171], [0.002, -0.002, -7.06], [-5.033, -5.036, -7.061], [-5.036, -1.275, -6.223], [-2.518, -3.762, -6.223], [-2.515, -1.282, -6.225], [-5.036, -3.759, -6.225], [-1.258, -1.273, -5.338], [-6.292, -3.764, -5.338], [-3.775, -1.275, -5.34], [-3.78, -3.762, -5.339], [-3.775, -0.004, -4.453], [-1.26, -0.0, -4.454], [-6.293, -2.517, -4.443], [-3.777, -2.518, -4.442], [-2.518, -5.036, -3.561], [-5.036, -5.036, -3.561], [-5.036, -2.518, -3.561], [-2.518, -2.518, -3.561], [-2.518, -3.777, -2.67], [-5.036, -3.777, -2.67], [-5.036, -1.259, -2.67], [-2.518, -1.259, -2.67], [-3.777, -1.259, -1.78], [-1.259, -1.259, -1.78], [-3.777, -3.777, -1.78], [-6.294, -3.777, -1.78], [-6.294, -5.036, -0.89], [-3.777, -5.036, -0.89], [-3.777, -2.518, -0.89], [-1.259, -2.518, -0.89], [-2.518, -2.518, 0.0], [-5.036, -2.518, 0.0], [-2.518, -5.036, 0.0], [-2.518, 0.0, 0.0], [-2.518, -1.259, 0.89], [-5.036, -1.259, 0.89], [-2.518, -3.777, 0.89], [-5.036, -3.777, 0.89], [-6.294, -3.777, 1.78], [-3.777, -3.777, 1.78], [-3.777, -1.259, 1.78], [-1.259, -1.259, 1.78], [-1.259, -2.518, 2.67], [-3.777, -2.518, 2.67], [-3.777, 0.0, 2.67], [-1.259, 0.0, 2.67], [-5.036, -5.036, 3.561], [-2.518, -5.036, 3.561], [-2.518, -2.518, 3.561], [-5.036, -2.518, 3.561], [-2.515, -1.246, 4.451], [-5.032, -3.791, 4.452], [-2.515, -3.79, 4.45], [-5.033, -1.245, 4.45], [-6.293, -3.789, 5.338], [-3.774, -1.243, 5.34], [-1.256, -1.249, 5.338], [-3.772, -3.798, 5.34], [-6.295, -2.519, 6.179], [-3.775, -2.52, 6.174], [-6.297, -5.033, 6.28], [-3.777, -5.042, 6.281], [-2.519, -2.519, 7.029], [-5.034, -2.519, 7.026], [-5.037, -5.042, 7.205], [-2.52, -5.033, 7.207], [-2.514, -3.68, 8.02], [-5.044, -1.353, 8.01], [-2.516, -1.356, 8.018], [-5.039, -3.685, 8.011], [-3.783, -1.71, 8.813], [-3.779, -3.327, 8.822], [-1.258, -1.711, 8.828], [-6.291, -3.326, 8.83], [-3.775, -1.279, 9.818], [-3.767, -3.76, 9.827], [-1.264, -1.274, 9.831], [-6.283, -3.753, 9.837], [-2.511, -0.049, 12.832], [-2.511, -2.351, 12.844], [-5.032, -1.201, 13.06], [-6.29, -3.724, 14.104], [-3.773, -3.718, 14.105], [0.002, 0.001, 15.519], [-5.035, -2.409, 15.521], [-2.517, -1.204, 15.597], [-3.774, -3.724, 16.847], [-6.291, -3.723, 16.848], [-5.034, -1.206, 18.176], [-2.515, -0.027, 18.19], [-2.516, -2.385, 18.192], [-6.29, -3.726, 19.509], [-3.773, -3.726, 19.51], [-2.515, -1.207, 20.842], [0.004, -0.028, 20.829], [-5.032, -2.386, 20.829], [-3.772, -3.726, 22.17], [-6.29, -3.725, 22.171]]}, "structure_relaxed_in_r2scan": {"lattice_angstrom": [[-5.035, 0.0, 0.0], [-2.518, -5.035, 0.0], [1.285, -2.476, 39.889]], "species": ["Zr", "Si", "Si", "Ni", "Ni", "Zr", "Si", "Si", "H", "H", "H", "H", "C", "C", "C", "C", "C", "C", "C", "C", "C", "C", "C", "C", "C", "C", "C", "C", "C", "C", "C", "C", "C", "C", "C", "C", "C", "C", "C", "C", "C", "C", "C", "C", "C", "C", "C", "C", "C", "C", "C", "C", "C", "C", "C", "C", "C", "C", "C", "C", "C", "C", "C", "C", "C", "C", "C", "C", "C", "C", "C", "C", "C", "C", "C", "C", "C", "C", "C", "C", "C", "C", "C", "C", "C", "C", "C", "C", "C", "C", "C", "C", "C", "C", "C", "C", "C", "C", "C", "C", "H", "H", "H", "H", "Si", "Si", "Zr", "Ni", "Ni", "Si", "Si", "Zr", "Ni", "Ni", "Zr", "Si", "Si", "Ni", "Ni", "Zr", "Si", "Si", "Ni", "Ni"], "cartesian_positions_angstrom": [[-3.801, -3.762, -16.442], [-6.314, -4.97, -16.41], [-6.323, -2.557, -16.411], [-2.543, -1.248, -14.985], [-5.059, -1.248, -14.98], [-6.319, -3.764, -13.988], [-3.805, -4.908, -13.738], [-3.796, -2.618, -13.725], [-5.034, -1.238, -10.733], [-2.518, -1.232, -10.73], [-5.031, -3.798, -10.73], [-2.522, -3.802, -10.726], [-5.031, -0.814, -9.724], [-2.516, -0.81, -9.72], [-5.036, -4.225, -9.722], [-2.515, -4.228, -9.717], [-1.255, -1.169, -8.914], [-3.774, -1.171, -8.912], [-3.777, -3.869, -8.912], [-6.292, -3.867, -8.911], [-1.257, -2.518, -8.106], [-3.776, -2.52, -8.105], [-3.776, -5.037, -7.919], [-3.776, -0.002, -7.92], [-5.034, -2.518, -7.178], [-2.517, -2.519, -7.179], [0.0, -0.003, -7.069], [-5.036, -5.038, -7.069], [-5.036, -1.275, -6.226], [-2.515, -3.764, -6.229], [-2.517, -1.276, -6.229], [-5.032, -3.763, -6.23], [-1.26, -1.275, -5.338], [-6.291, -3.763, -5.34], [-3.776, -1.274, -5.34], [-3.774, -3.762, -5.339], [-3.776, -0.001, -4.456], [-1.259, -0.001, -4.455], [-6.294, -2.52, -4.445], [-3.777, -2.518, -4.446], [-2.518, -5.036, -3.561], [-5.036, -5.036, -3.561], [-5.036, -2.518, -3.561], [-2.518, -2.518, -3.561], [-2.518, -3.777, -2.67], [-5.036, -3.777, -2.67], [-5.036, -1.259, -2.67], [-2.518, -1.259, -2.67], [-3.777, -1.259, -1.78], [-1.259, -1.259, -1.78], [-3.777, -3.777, -1.78], [-6.294, -3.777, -1.78], [-6.294, -5.036, -0.89], [-3.777, -5.036, -0.89], [-3.777, -2.518, -0.89], [-1.259, -2.518, -0.89], [-2.518, -2.518, 0.0], [-5.036, -2.518, 0.0], [-2.518, -5.036, 0.0], [-2.518, 0.0, 0.0], [-2.518, -1.259, 0.89], [-5.036, -1.259, 0.89], [-2.518, -3.777, 0.89], [-5.036, -3.777, 0.89], [-6.294, -3.777, 1.78], [-3.777, -3.777, 1.78], [-3.777, -1.259, 1.78], [-1.259, -1.259, 1.78], [-1.259, -2.518, 2.67], [-3.777, -2.518, 2.67], [-3.777, 0.0, 2.67], [-1.259, 0.0, 2.67], [-5.036, -5.036, 3.561], [-2.518, -5.036, 3.561], [-2.518, -2.518, 3.561], [-5.036, -2.518, 3.561], [-2.516, -1.246, 4.451], [-5.033, -3.79, 4.45], [-2.515, -3.79, 4.45], [-5.034, -1.245, 4.449], [-6.291, -3.792, 5.34], [-3.776, -1.242, 5.339], [-1.256, -1.245, 5.34], [-3.774, -3.788, 5.34], [-6.287, -2.519, 6.179], [-3.77, -2.515, 6.178], [-6.295, -5.035, 6.291], [-3.775, -5.034, 6.288], [-2.511, -2.52, 7.029], [-5.028, -2.519, 7.029], [-5.034, -5.033, 7.215], [-2.518, -5.036, 7.216], [-2.514, -3.688, 8.02], [-5.033, -1.35, 8.02], [-2.515, -1.349, 8.018], [-5.032, -3.685, 8.024], [-3.775, -1.71, 8.825], [-3.771, -3.331, 8.829], [-1.256, -1.706, 8.828], [-6.293, -3.326, 8.829], [-3.77, -1.281, 9.833], [-3.777, -3.752, 9.84], [-1.264, -1.278, 9.836], [-6.294, -3.749, 9.838], [-2.51, -0.057, 12.837], [-2.518, -2.347, 12.853], [-5.033, -1.204, 13.102], [-6.291, -3.724, 14.094], [-3.775, -3.722, 14.098], [-0.003, 0.004, 15.526], [-5.029, -2.41, 15.524], [-2.516, -1.201, 15.556], [-3.774, -3.72, 16.858], [-6.292, -3.72, 16.855], [-5.033, -1.203, 18.17], [-2.518, -0.022, 18.182], [-2.513, -2.384, 18.182], [-6.292, -3.721, 19.506], [-3.774, -3.721, 19.498], [-2.516, -1.203, 20.832], [-0.0, -0.022, 20.822], [-5.031, -2.384, 20.821], [-3.775, -3.721, 22.148], [-6.292, -3.72, 22.145]]}}, {"contact_face": "(001)", "contact_strains_percent": [-5.1, -5.1], "area_angstrom2": 25.4, "formula": "C84H8Ni8Si10Zr6", "electron_barrier_eV": 4.92, "hole_barrier_eV": 0.38, "interface_energy_J_per_m2": 1.87, "rough_electron_barriers_at_the_semiconductors_upper_and_lower_faces_from_the_field_in_its_middle_eV": [4.99, 4.85], "k_mesh": [6, 6, 1], "largest_force_eV_per_angstrom": 0.154, "relaxation_settled": true, "thickest_mixed_layer_angstrom": 0.0, "contact_atoms": 24, "contact_atoms_over_3.6_angstrom_from_the_semiconductors": 24, "structure_from_the_learned_potential": {"lattice_angstrom": [[5.035, 0.0, 0.0], [0.0, 5.035, 0.0], [-1.067, 2.29, 37.304]], "species": ["Si", "Si", "Zr", "Zr", "Si", "H", "H", "H", "H", "C", "C", "C", "C", "C", "C", "C", "C", "C", "C", "C", "C", "C", "C", "C", "C", "C", "C", "C", "C", "C", "C", "C", "C", "C", "C", "C", "C", "C", "C", "C", "C", "C", "C", "C", "C", "C", "C", "C", "C", "C", "C", "C", "C", "C", "C", "C", "C", "C", "C", "C", "C", "C", "C", "C", "C", "C", "C", "C", "C", "C", "C", "C", "C", "C", "C", "C", "C", "C", "C", "C", "C", "C", "C", "C", "C", "C", "C", "C", "C", "C", "C", "C", "C", "H", "H", "H", "H", "Si", "Zr", "Zr", "Si", "Si", "Ni", "Ni", "Ni", "Ni", "Si", "Si", "Zr", "Zr", "Si", "Si", "Ni", "Ni", "Ni", "Ni"], "cartesian_positions_angstrom": [[4.858, 4.048, -15.759], [2.341, 1.532, -15.55], [4.858, 1.53, -14.658], [2.34, 4.05, -14.656], [4.855, 4.05, -13.435], [2.514, 3.754, -10.721], [5.03, 1.277, -10.721], [-0.007, 3.755, -10.716], [2.509, 1.262, -10.718], [2.514, 3.319, -9.718], [5.028, 1.708, -9.717], [5.03, 3.324, -9.712], [2.512, 1.7, -9.718], [1.257, 3.679, -8.906], [1.252, 1.35, -8.908], [3.77, 3.679, -8.904], [3.771, 1.352, -8.904], [1.257, -0.004, -8.095], [3.772, 5.032, -8.094], [1.265, 2.515, -7.918], [3.779, 2.515, -7.914], [2.513, -0.002, -7.168], [5.032, 0.003, -7.168], [2.521, 2.516, -7.065], [5.041, 2.514, -7.065], [5.038, 3.79, -6.231], [2.517, 3.789, -6.226], [2.516, 1.242, -6.226], [5.038, 1.243, -6.223], [1.258, 3.79, -5.337], [3.776, 1.245, -5.338], [3.78, 3.788, -5.342], [1.261, 1.244, -5.333], [1.26, 2.518, -4.452], [3.776, 2.518, -4.453], [3.776, -0.003, -4.445], [1.259, 5.034, -4.442], [2.518, 2.518, -3.561], [2.518, 0.0, -3.561], [0.0, 2.518, -3.561], [0.0, 0.0, -3.561], [2.518, 3.777, -2.67], [2.518, 1.259, -2.67], [0.0, 3.777, -2.67], [0.0, 1.259, -2.67], [3.777, 1.259, -1.78], [3.777, 3.777, -1.78], [1.259, 1.259, -1.78], [1.259, 3.777, -1.78], [3.777, 2.518, -0.89], [3.777, 5.036, -0.89], [1.259, 2.518, -0.89], [1.259, 5.036, -0.89], [0.0, 0.0, 0.0], [0.0, 2.518, 0.0], [2.518, 0.0, 0.0], [2.518, 2.518, 0.0], [0.0, 1.259, 0.89], [0.0, 3.777, 0.89], [2.518, 1.259, 0.89], [2.518, 3.777, 0.89], [1.259, 3.777, 1.78], [1.259, 1.259, 1.78], [3.777, 3.777, 1.78], [3.777, 1.259, 1.78], [1.259, 0.0, 2.67], [1.259, 2.518, 2.67], [3.777, 0.0, 2.67], [3.777, 2.518, 2.67], [2.518, 2.518, 3.561], [2.518, 0.0, 3.561], [5.036, 2.518, 3.561], [5.036, 0.0, 3.561], [0.006, 1.259, 4.447], [2.508, 1.258, 4.45], [0.011, 3.776, 4.451], [2.51, 3.776, 4.45], [3.775, 1.261, 5.29], [3.776, 3.779, 5.292], [1.262, 3.777, 5.386], [1.256, 1.259, 5.386], [3.773, 2.519, 6.142], [3.778, 5.04, 6.14], [1.259, 2.519, 6.316], [1.26, 5.034, 6.316], [4.94, 2.515, 7.127], [2.609, 2.524, 7.129], [4.943, 5.034, 7.126], [2.611, 0.004, 7.125], [4.582, 1.257, 7.94], [2.968, 3.782, 7.933], [2.963, 1.263, 7.936], [4.584, 3.776, 7.933], [5.013, 1.257, 8.944], [2.527, 1.269, 8.938], [5.02, 3.783, 8.934], [2.537, 3.792, 8.937], [1.269, 3.822, 11.549], [1.269, 1.305, 12.77], [3.79, 3.822, 12.778], [3.789, 1.304, 13.671], [1.272, 3.821, 13.876], [2.55, 0.063, 15.179], [5.031, 2.544, 15.181], [5.031, 0.063, 15.181], [2.55, 2.544, 15.181], [1.273, 1.303, 16.549], [3.79, 3.821, 16.548], [1.272, 3.823, 17.719], [3.79, 1.304, 17.7], [1.272, 1.305, 18.876], [3.79, 3.821, 18.875], [2.514, 2.58, 20.243], [5.068, 0.026, 20.242], [5.069, 2.582, 20.246], [2.514, 0.027, 20.243]]}, "structure_relaxed_in_r2scan": {"lattice_angstrom": [[5.035, 0.0, 0.0], [0.0, 5.035, 0.0], [-1.071, 2.287, 37.436]], "species": ["Si", "Si", "Zr", "Zr", "Si", "H", "H", "H", "H", "C", "C", "C", "C", "C", "C", "C", "C", "C", "C", "C", "C", "C", "C", "C", "C", "C", "C", "C", "C", "C", "C", "C", "C", "C", "C", "C", "C", "C", "C", "C", "C", "C", "C", "C", "C", "C", "C", "C", "C", "C", "C", "C", "C", "C", "C", "C", "C", "C", "C", "C", "C", "C", "C", "C", "C", "C", "C", "C", "C", "C", "C", "C", "C", "C", "C", "C", "C", "C", "C", "C", "C", "C", "C", "C", "C", "C", "C", "C", "C", "C", "C", "C", "C", "H", "H", "H", "H", "Si", "Zr", "Zr", "Si", "Si", "Ni", "Ni", "Ni", "Ni", "Si", "Si", "Zr", "Zr", "Si", "Si", "Ni", "Ni", "Ni", "Ni"], "cartesian_positions_angstrom": [[4.859, 4.052, -15.851], [2.341, 1.533, -15.625], [4.859, 1.534, -14.741], [2.342, 4.051, -14.743], [4.859, 4.052, -13.52], [2.52, 3.753, -10.726], [5.035, 1.288, -10.727], [0.002, 3.755, -10.727], [2.517, 1.281, -10.728], [2.519, 3.328, -9.719], [5.035, 1.71, -9.717], [5.037, 3.33, -9.72], [2.518, 1.707, -9.72], [1.259, 3.685, -8.91], [1.259, 1.347, -8.911], [3.779, 3.685, -8.91], [3.776, 1.348, -8.91], [1.263, -0.002, -8.104], [3.779, 5.033, -8.104], [1.261, 2.517, -7.918], [3.778, 2.517, -7.918], [2.522, -0.0, -7.177], [5.039, -0.001, -7.179], [2.519, 2.516, -7.067], [5.037, 2.517, -7.069], [5.037, 3.79, -6.23], [2.52, 3.79, -6.23], [2.519, 1.244, -6.228], [5.038, 1.244, -6.231], [1.261, 3.79, -5.341], [3.779, 1.243, -5.341], [3.779, 3.791, -5.341], [1.26, 1.244, -5.34], [1.259, 2.518, -4.456], [3.776, 2.517, -4.456], [3.776, -0.0, -4.446], [1.259, 5.035, -4.446], [2.518, 2.518, -3.561], [2.518, 0.0, -3.561], [0.0, 2.518, -3.561], [0.0, 0.0, -3.561], [2.518, 3.777, -2.67], [2.518, 1.259, -2.67], [0.0, 3.777, -2.67], [0.0, 1.259, -2.67], [3.777, 1.259, -1.78], [3.777, 3.777, -1.78], [1.259, 1.259, -1.78], [1.259, 3.777, -1.78], [3.777, 2.518, -0.89], [3.777, 5.036, -0.89], [1.259, 2.518, -0.89], [1.259, 5.036, -0.89], [0.0, 0.0, 0.0], [0.0, 2.518, 0.0], [2.518, 0.0, 0.0], [2.518, 2.518, 0.0], [0.0, 1.259, 0.89], [0.0, 3.777, 0.89], [2.518, 1.259, 0.89], [2.518, 3.777, 0.89], [1.259, 3.777, 1.78], [1.259, 1.259, 1.78], [3.777, 3.777, 1.78], [3.777, 1.259, 1.78], [1.259, 0.0, 2.67], [1.259, 2.518, 2.67], [3.777, 0.0, 2.67], [3.777, 2.518, 2.67], [2.518, 2.518, 3.561], [2.518, 0.0, 3.561], [5.036, 2.518, 3.561], [5.036, 0.0, 3.561], [0.009, 1.259, 4.449], [2.51, 1.259, 4.449], [0.007, 3.777, 4.45], [2.51, 3.777, 4.45], [3.778, 1.259, 5.291], [3.777, 3.777, 5.293], [1.258, 3.776, 5.392], [1.26, 1.259, 5.391], [3.776, 2.517, 6.14], [3.779, 5.036, 6.141], [1.259, 2.518, 6.32], [1.259, 5.036, 6.32], [4.946, 2.518, 7.129], [2.606, 2.519, 7.13], [4.947, 5.033, 7.131], [2.608, 0.002, 7.13], [4.591, 1.258, 7.939], [2.966, 3.778, 7.937], [2.967, 1.261, 7.94], [4.587, 3.775, 7.938], [5.013, 1.258, 8.948], [2.542, 1.262, 8.948], [5.01, 3.775, 8.946], [2.542, 3.778, 8.945], [1.271, 3.821, 11.603], [1.271, 1.303, 12.822], [3.788, 3.821, 12.821], [3.788, 1.303, 13.699], [1.27, 3.821, 13.929], [2.549, 0.064, 15.228], [5.027, 2.542, 15.228], [5.027, 0.064, 15.228], [2.549, 2.542, 15.228], [1.271, 1.303, 16.594], [3.788, 3.821, 16.594], [1.27, 3.82, 17.739], [3.788, 1.303, 17.77], [1.271, 1.302, 18.915], [3.788, 3.822, 18.915], [2.51, 2.582, 20.282], [5.067, 0.025, 20.283], [5.067, 2.582, 20.282], [2.51, 0.025, 20.283]]}}, {"contact_face": "(101)", "contact_strains_percent": [3.2, -5.1], "area_angstrom2": 38.0, "formula": "C120H12Ni16Si16Zr8", "electron_barrier_eV": 4.96, "hole_barrier_eV": 0.34, "interface_energy_J_per_m2": 2.48, "rough_electron_barriers_at_the_semiconductors_upper_and_lower_faces_from_the_field_in_its_middle_eV": [4.9, 5.02], "k_mesh": [6, 4, 1], "largest_force_eV_per_angstrom": 0.213, "relaxation_settled": true, "thickest_mixed_layer_angstrom": 0.0, "contact_atoms": 40, "contact_atoms_over_3.6_angstrom_from_the_semiconductors": 40, "structure_from_the_learned_potential": {"lattice_angstrom": [[2.518, 5.035, 0.0], [-5.035, 5.035, 0.0], [1.047, -0.17, 37.662]], "species": ["Si", "Si", "Ni", "Ni", "Zr", "Zr", "Ni", "Ni", "Si", "Si", "H", "H", "H", "H", "H", "H", "C", "C", "C", "C", "C", "C", "C", "C", "C", "C", "C", "C", "C", "C", "C", "C", "C", "C", "C", "C", "C", "C", "C", "C", "C", "C", "C", "C", "C", "C", "C", "C", "C", "C", "C", "C", "C", "C", "C", "C", "C", "C", "C", "C", "C", "C", "C", "C", "C", "C", "C", "C", "C", "C", "C", "C", "C", "C", "C", "C", "C", "C", "C", "C", "C", "C", "C", "C", "C", "C", "C", "C", "C", "C", "C", "C", "C", "C", "C", "C", "C", "C", "C", "C", "C", "C", "C", "C", "C", "C", "C", "C", "C", "C", "C", "C", "C", "C", "C", "C", "C", "C", "C", "C", "C", "C", "C", "C", "C", "C", "C", "C", "C", "C", "C", "C", "C", "C", "C", "C", "H", "H", "H", "H", "H", "H", "Si", "Si", "Ni", "Ni", "Zr", "Zr", "Ni", "Ni", "Si", "Si", "Si", "Si", "Ni", "Ni", "Zr", "Zr", "Ni", "Ni", "Si", "Si", "Si", "Si", "Ni", "Ni", "Zr", "Zr", "Ni", "Ni", "Si", "Si"], "cartesian_positions_angstrom": [[-2.703, 8.604, -14.47], [-0.184, 6.085, -14.468], [-3.049, 3.219, -14.06], [-0.53, 0.704, -14.056], [-0.177, 3.576, -13.168], [-2.694, 6.096, -13.167], [-2.188, 9.118, -12.341], [0.329, 6.598, -12.337], [-2.617, 3.653, -11.837], [-0.098, 1.137, -11.827], [-3.778, 5.006, -8.942], [-1.253, 2.535, -8.94], [1.266, 5.013, -8.945], [-1.26, 5.021, -8.945], [-1.245, 7.579, -8.939], [1.266, 2.534, -8.952], [1.263, 4.584, -7.941], [-3.769, 4.583, -7.936], [-1.25, 4.585, -7.944], [-1.253, 2.969, -7.938], [1.265, 2.965, -7.948], [-1.253, 8.004, -7.934], [-2.507, 4.946, -7.131], [-2.514, 9.977, -7.128], [0.006, 4.945, -7.128], [0.008, 2.616, -7.128], [-2.512, 2.611, -7.129], [-2.513, 7.647, -7.131], [0.003, 1.261, -6.318], [0.004, 6.296, -6.313], [-2.511, 6.296, -6.314], [-2.516, 3.778, -6.144], [0.002, 3.78, -6.141], [-2.513, 8.81, -6.143], [1.264, 6.294, -5.39], [-3.772, 6.294, -5.392], [-1.253, 6.299, -5.386], [1.262, 3.78, -5.296], [-1.258, 3.777, -5.294], [-1.258, 8.811, -5.29], [-1.259, 5.046, -4.452], [1.258, 5.047, -4.449], [-1.259, 7.545, -4.446], [-3.776, 7.545, -4.453], [-1.259, 2.508, -4.45], [-3.776, 5.048, -4.45], [0.0, 0.0, -3.561], [0.0, 2.518, -3.561], [0.0, 5.036, -3.561], [0.0, 7.553, -3.561], [-2.518, 5.036, -3.561], [-2.518, 7.553, -3.561], [0.0, 1.259, -2.67], [0.0, 3.777, -2.67], [0.0, 6.294, -2.67], [-2.518, 3.777, -2.67], [-2.518, 6.294, -2.67], [-2.518, 8.812, -2.67], [-1.259, 8.812, -1.78], [-3.777, 6.294, -1.78], [1.259, 3.777, -1.78], [-1.259, 1.259, -1.78], [-1.259, 3.777, -1.78], [-1.259, 6.294, -1.78], [-3.777, 5.036, -0.89], [-3.777, 7.553, -0.89], [1.259, 5.036, -0.89], [-1.259, 2.518, -0.89], [-1.259, 5.036, -0.89], [-1.259, 7.553, -0.89], [0.0, 7.553, 0.0], [-2.518, 5.036, 0.0], [-2.518, 7.553, 0.0], [0.0, 0.0, 0.0], [0.0, 2.518, 0.0], [0.0, 5.036, 0.0], [-2.518, 3.777, 0.89], [-2.518, 6.294, 0.89], [-2.518, 8.812, 0.89], [0.0, 1.259, 0.89], [0.0, 3.777, 0.89], [0.0, 6.294, 0.89], [-1.259, 1.259, 1.78], [-1.259, 3.777, 1.78], [-1.259, 6.294, 1.78], [-1.259, 8.812, 1.78], [-3.777, 6.294, 1.78], [1.259, 3.777, 1.78], [-1.259, 2.518, 2.67], [-1.259, 5.036, 2.67], [-1.259, 7.553, 2.67], [-3.777, 5.036, 2.67], [-3.777, 7.553, 2.67], [1.259, 5.036, 2.67], [0.0, 0.0, 3.561], [0.0, 2.518, 3.561], [0.0, 5.036, 3.561], [-2.518, 2.518, 3.561], [-2.518, 5.036, 3.561], [-2.518, 7.553, 3.561], [-0.007, 1.271, 4.451], [-2.522, 6.31, 4.448], [-2.525, 3.761, 4.45], [-0.006, 6.308, 4.451], [-2.524, 8.799, 4.448], [-0.007, 3.762, 4.449], [-1.265, 6.31, 5.338], [1.252, 3.764, 5.338], [-3.78, 6.306, 5.336], [-1.266, 1.275, 5.338], [-1.265, 3.765, 5.337], [-1.266, 8.796, 5.339], [1.253, 5.038, 6.174], [-1.263, 5.037, 6.175], [-3.785, 5.035, 6.175], [-1.262, 7.553, 6.282], [-1.266, 2.52, 6.279], [1.246, 2.516, 6.275], [-0.003, 5.036, 7.029], [-5.042, 5.038, 7.025], [-2.525, 5.037, 7.025], [-2.529, 7.555, 7.202], [-0.004, 7.556, 7.209], [-0.008, 2.514, 7.206], [-2.53, 8.912, 8.015], [-0.011, 3.868, 8.014], [-2.526, 6.201, 8.013], [-0.013, 1.161, 8.02], [-2.522, 3.876, 8.017], [-0.006, 6.203, 8.017], [1.246, 4.229, 8.822], [-1.268, 5.844, 8.827], [-3.784, 4.226, 8.821], [-1.265, 4.227, 8.83], [-3.783, 5.842, 8.822], [1.247, 5.839, 8.832], [-1.257, 3.801, 9.834], [1.253, 3.81, 9.831], [-3.783, 3.792, 9.824], [-1.271, 6.283, 9.829], [-3.775, 6.28, 9.821], [1.239, 6.251, 9.842], [-1.313, 6.254, 12.599], [1.2, 3.734, 12.599], [-1.756, 8.332, 13.113], [0.766, 5.816, 13.117], [-3.77, 6.32, 13.935], [-1.252, 3.802, 13.936], [1.622, 4.157, 14.832], [-0.896, 6.675, 14.833], [-3.762, 3.81, 15.243], [-1.244, 1.292, 15.245], [0.294, 2.828, 16.109], [-2.224, 5.345, 16.108], [-0.054, 4.998, 16.587], [-2.571, 7.516, 16.587], [-2.222, 2.832, 17.452], [-4.739, 5.35, 17.452], [0.649, 3.184, 18.323], [-1.868, 5.702, 18.322], [0.298, 5.352, 18.804], [-2.219, 7.869, 18.804], [-0.678, 1.858, 19.632], [-3.195, 4.375, 19.632], [-1.027, 4.026, 20.114], [-3.545, 6.544, 20.114], [-0.676, 6.896, 20.979], [1.842, 4.378, 20.98], [-0.326, 2.208, 21.85], [-2.844, 4.727, 21.85], [-0.674, 4.38, 22.328], [-3.191, 6.897, 22.327]]}, "structure_relaxed_in_r2scan": {"lattice_angstrom": [[2.518, 5.035, 0.0], [-5.035, 5.035, 0.0], [1.086, -0.152, 37.679]], "species": ["Si", "Si", "Ni", "Ni", "Zr", "Zr", "Ni", "Ni", "Si", "Si", "H", "H", "H", "H", "H", "H", "C", "C", "C", "C", "C", "C", "C", "C", "C", "C", "C", "C", "C", "C", "C", "C", "C", "C", "C", "C", "C", "C", "C", "C", "C", "C", "C", "C", "C", "C", "C", "C", "C", "C", "C", "C", "C", "C", "C", "C", "C", "C", "C", "C", "C", "C", "C", "C", "C", "C", "C", "C", "C", "C", "C", "C", "C", "C", "C", "C", "C", "C", "C", "C", "C", "C", "C", "C", "C", "C", "C", "C", "C", "C", "C", "C", "C", "C", "C", "C", "C", "C", "C", "C", "C", "C", "C", "C", "C", "C", "C", "C", "C", "C", "C", "C", "C", "C", "C", "C", "C", "C", "C", "C", "C", "C", "C", "C", "C", "C", "C", "C", "C", "C", "C", "C", "C", "C", "C", "C", "H", "H", "H", "H", "H", "H", "Si", "Si", "Ni", "Ni", "Zr", "Zr", "Ni", "Ni", "Si", "Si", "Si", "Si", "Ni", "Ni", "Zr", "Zr", "Ni", "Ni", "Si", "Si", "Si", "Si", "Ni", "Ni", "Zr", "Zr", "Ni", "Ni", "Si", "Si"], "cartesian_positions_angstrom": [[-2.71, 8.592, -14.475], [-0.192, 6.074, -14.475], [-3.059, 3.203, -14.063], [-0.542, 0.685, -14.062], [-0.19, 3.568, -13.203], [-2.708, 6.085, -13.203], [-2.177, 9.121, -12.342], [0.341, 6.603, -12.341], [-2.608, 3.654, -11.842], [-0.088, 1.138, -11.841], [-3.776, 5.017, -8.944], [-1.257, 2.538, -8.95], [1.256, 5.016, -8.948], [-1.253, 5.02, -8.949], [-1.263, 7.57, -8.95], [1.264, 2.539, -8.951], [1.261, 4.589, -7.942], [-3.775, 4.588, -7.94], [-1.258, 4.591, -7.944], [-1.258, 2.968, -7.946], [1.262, 2.966, -7.945], [-1.257, 8.0, -7.945], [-2.515, 4.946, -7.131], [-2.517, 9.982, -7.13], [0.0, 4.946, -7.133], [0.002, 2.611, -7.133], [-2.516, 2.611, -7.132], [-2.514, 7.646, -7.132], [-0.0, 1.26, -6.323], [0.001, 6.297, -6.323], [-2.519, 6.295, -6.322], [-2.517, 3.778, -6.146], [0.001, 3.778, -6.145], [-2.516, 8.814, -6.145], [1.259, 6.295, -5.393], [-3.777, 6.296, -5.393], [-1.259, 6.295, -5.393], [1.26, 3.777, -5.292], [-1.259, 3.778, -5.294], [-1.258, 8.814, -5.294], [-1.259, 5.045, -4.451], [1.259, 5.047, -4.45], [-1.258, 7.546, -4.453], [-3.777, 7.544, -4.45], [-1.259, 2.509, -4.452], [-3.777, 5.046, -4.452], [0.0, 0.0, -3.561], [0.0, 2.518, -3.561], [0.0, 5.036, -3.561], [0.0, 7.553, -3.561], [-2.518, 5.036, -3.561], [-2.518, 7.553, -3.561], [0.0, 1.259, -2.67], [0.0, 3.777, -2.67], [0.0, 6.294, -2.67], [-2.518, 3.777, -2.67], [-2.518, 6.294, -2.67], [-2.518, 8.812, -2.67], [-1.259, 8.812, -1.78], [-3.777, 6.294, -1.78], [1.259, 3.777, -1.78], [-1.259, 1.259, -1.78], [-1.259, 3.777, -1.78], [-1.259, 6.294, -1.78], [-3.777, 5.036, -0.89], [-3.777, 7.553, -0.89], [1.259, 5.036, -0.89], [-1.259, 2.518, -0.89], [-1.259, 5.036, -0.89], [-1.259, 7.553, -0.89], [0.0, 7.553, 0.0], [-2.518, 5.036, 0.0], [-2.518, 7.553, 0.0], [0.0, 0.0, 0.0], [0.0, 2.518, 0.0], [0.0, 5.036, 0.0], [-2.518, 3.777, 0.89], [-2.518, 6.294, 0.89], [-2.518, 8.812, 0.89], [0.0, 1.259, 0.89], [0.0, 3.777, 0.89], [0.0, 6.294, 0.89], [-1.259, 1.259, 1.78], [-1.259, 3.777, 1.78], [-1.259, 6.294, 1.78], [-1.259, 8.812, 1.78], [-3.777, 6.294, 1.78], [1.259, 3.777, 1.78], [-1.259, 2.518, 2.67], [-1.259, 5.036, 2.67], [-1.259, 7.553, 2.67], [-3.777, 5.036, 2.67], [-3.777, 7.553, 2.67], [1.259, 5.036, 2.67], [0.0, 0.0, 3.561], [0.0, 2.518, 3.561], [0.0, 5.036, 3.561], [-2.518, 2.518, 3.561], [-2.518, 5.036, 3.561], [-2.518, 7.553, 3.561], [0.002, 1.272, 4.451], [-2.518, 6.308, 4.452], [-2.518, 3.763, 4.45], [0.001, 6.308, 4.451], [-2.516, 8.799, 4.451], [0.0, 3.763, 4.45], [-1.258, 6.311, 5.343], [1.259, 3.762, 5.342], [-3.776, 6.309, 5.345], [-1.258, 1.273, 5.343], [-1.258, 3.764, 5.342], [-1.258, 8.798, 5.342], [1.258, 5.036, 6.181], [-1.26, 5.037, 6.181], [-3.777, 5.035, 6.18], [-1.259, 7.556, 6.288], [-1.259, 2.519, 6.289], [1.26, 2.518, 6.288], [-0.001, 5.038, 7.034], [-5.035, 5.036, 7.033], [-2.519, 5.038, 7.033], [-2.518, 7.553, 7.214], [-0.002, 7.553, 7.215], [0.001, 2.518, 7.214], [-2.518, 8.903, 8.022], [0.001, 3.868, 8.022], [-2.518, 6.205, 8.023], [0.001, 1.167, 8.025], [-2.518, 3.87, 8.023], [0.0, 6.204, 8.024], [1.26, 4.225, 8.834], [-1.26, 5.852, 8.835], [-3.778, 4.226, 8.836], [-1.258, 4.23, 8.831], [-3.775, 5.848, 8.836], [1.259, 5.847, 8.835], [-1.258, 3.804, 9.837], [1.262, 3.791, 9.839], [-3.778, 3.798, 9.842], [-1.259, 6.285, 9.841], [-3.773, 6.277, 9.841], [1.259, 6.272, 9.842], [-1.356, 6.231, 12.642], [1.16, 3.714, 12.641], [-1.786, 8.319, 13.137], [0.733, 5.802, 13.138], [-3.775, 6.317, 13.999], [-1.257, 3.799, 13.999], [1.614, 4.165, 14.86], [-0.904, 6.683, 14.861], [-3.772, 3.811, 15.271], [-1.254, 1.293, 15.272], [0.294, 2.837, 16.134], [-2.224, 5.354, 16.134], [-0.053, 5.011, 16.616], [-2.571, 7.529, 16.616], [-2.223, 2.826, 17.474], [-4.741, 5.343, 17.474], [0.645, 3.181, 18.34], [-1.872, 5.699, 18.34], [0.299, 5.354, 18.824], [-2.219, 7.872, 18.824], [-0.661, 1.86, 19.65], [-3.179, 4.378, 19.65], [-1.008, 4.033, 20.135], [-3.525, 6.55, 20.135], [-0.656, 6.906, 21.001], [1.862, 4.389, 21.001], [-0.309, 2.202, 21.859], [-2.826, 4.72, 21.859], [-0.655, 4.378, 22.34], [-3.173, 6.896, 22.34]]}}], "notes_on_the_results": {"notes": ["at hole barriers under 0.59 eV the Fermi level is inside r²SCAN's own valence band, whose holes may hold the barrier up", "the search could add or remove atoms at the chemical potentials given, as if from a reservoir, and the interface energy includes what that gained; had the two crystals been their only source, with pure elements left over, the same cells would give 2.73 J/m², or less if those elements reacted in turn"]}, "run_times": ["structure search with the learned potential PET-MAD, 3 runs (116 to 172 atoms): 921 to 1,731 s each on 16 vCPUs (AMD EPYC).", "r²SCAN relaxation in our DFT code, 3 runs (116 to 172 atoms): 165 to 257 s each on 16 vCPUs (AMD EPYC).", "r²SCAN single point in our DFT code, 3 runs (116 to 172 atoms): 176 to 425 s each on 16 vCPUs (AMD EPYC, Intel Xeon)."]}